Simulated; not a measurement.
{"formula": "C4H16CaCl2N8O4", "space_group": "P2_1/c", "property": "relaxed structure and formation energy", "method": {"name": "r²SCAN+rVV10", "program": "dft", "known_error": "On molecular and organic crystals with hydrogen in our tests, none with a Hubbard U, it put 14 formation energies 0.1 eV per atom below their measured enthalpies, and made volumes 5% too small, on average. Its competing phases and elements may have used any of our builds. Put on one zero, their energies agreed within 0.13 meV per atom in nine of ten, but about one magnetic run in fifty ended in another state."}, "notes": ["The hull is built from a list of measured and predicted phases of these elements, in the same method. Most of those were relaxed by a learned potential and then loosely by DFT, which in a few left the potential's cell as it was.", "The formation energy leaves out zero-point energy, which matters with so much hydrogen, and in our tests those of compounds rich in N–H bonds lay 0.06 to 0.19 eV per atom below their measured enthalpies.", "The cohesive energy is relative to free atoms, and not to free molecules.", "The groups are judged by their atoms' distances, and leave out bonds to metals.", "A label such as C1 counts that element's sites, in the structure's order.", "The formation energy is relative to fcc Ca, graphite, O₂ molecules, N₂ molecules, H₂ molecules and Cl₂ molecules.", "Our list of phases has no other structure of this formula, so none was compared.", "In a crystal of molecules, the gap in r²SCAN+rVV10 was typically 35 to 45% narrower than by G₀W₀ in our tests."], "structure": {"cell": {"a": 8.063, "b": 12.453, "c": 7.56, "beta": 113.24}, "sites": [["Ca", "2a", 0, 0, 0], ["C", "4e", 0.1238, 0.0995, 0.6598], ["C", "4e", 0.297, 0.6981, 0.5032], ["O", "4e", 0.0458, 0.1054, 0.775], ["O", "4e", 0.1523, 0.6438, 0.4393], ["N", "4e", 0.123, 0.1836, 0.5484], ["N", "4e", 0.2149, 0.0113, 0.6493], ["N", "4e", 0.2972, 0.6985, 0.9556], ["N", "4e", 0.4545, 0.6529, 0.6157], ["H", "4e", 0.0481, 0.2485, 0.5501], ["H", "4e", 0.1674, 0.1751, 0.4412], ["H", "4e", 0.1803, 0.6657, 0.8609], ["H", "4e", 0.2074, 0.5541, 0.2248], ["H", "4e", 0.2681, 0.0063, 0.5485], ["H", "4e", 0.4125, 0.6548, 0.0062], ["H", "4e", 0.4511, 0.5787, 0.6687], ["H", "4e", 0.4356, 0.1993, 0.8177], ["Cl", "4e", 0.3189, 0.0718, 0.2802]], "relaxed_in": "r²SCAN+rVV10", "before_relaxation": {"source": "a calculated one from the Materials Project", "space_group": "P2_1/c", "cell": {"a": 8.355, "b": 12.808, "c": 7.716, "beta": 113.24}, "sites": [["Ca", "2a", 0, 0, 0], ["C", "4e", 0.1262, 0.1046, 0.6659], ["C", "4e", 0.2911, 0.6953, 0.5029], ["O", "4e", 0.0494, 0.1093, 0.7796], ["O", "4e", 0.1478, 0.6452, 0.4526], ["N", "4e", 0.1134, 0.1825, 0.544], ["N", "4e", 0.2267, 0.0222, 0.665], ["N", "4e", 0.2945, 0.7051, 0.9493], ["N", "4e", 0.4441, 0.6479, 0.6058], ["H", "4e", 0.0311, 0.2436, 0.5316], ["H", "4e", 0.1661, 0.1738, 0.4458], ["H", "4e", 0.1799, 0.6707, 0.8639], ["H", "4e", 0.2546, 0.532, 0.2683], ["H", "4e", 0.2845, 0.0189, 0.5707], ["H", "4e", 0.4065, 0.6623, 0.0008], ["H", "4e", 0.4379, 0.5798, 0.6716], ["H", "4e", 0.4444, 0.1903, 0.8401], ["Cl", "4e", 0.3166, 0.0725, 0.2826]]}}, "values": {"formation_energy_eV_per_atom": -0.783, "energy_above_hull_meV_per_atom": 11, "cohesive_energy_eV_per_atom": 4.29, "band_gap_eV": 5.8, "gap_is_direct": false, "least_direct_gap_eV": 5.88, "density_g_per_cm3": 1.67, "volume_Å3_per_atom": 9.96, "magnetic_order": "none", "covalent_groups_of_non_metals_per_formula_unit": {"CH4N2O": 4}, "dimensions_of_bonding": 0, "is_polar": false, "nearest_neighbours_Å": {"N–H": 1.01, "C–O": 1.26, "Ca–O": 2.29, "H–Cl": 2.37}, "neighbours": {"Ca": "4 O (2 at 2.29 and 2 at 2.32 Å) and 2 Cl at 2.76 Å [CaO₄Cl₂ octahedron]", "C1 and C2": "1 O at 1.26 to 1.27 Å and 2 N at 1.34 Å", "O1 and O2": "1 C at 1.26 to 1.27 Å and 1 Ca at 2.29 to 2.32 Å", "N1, N2, N3 and N4": "2 H at 1.01 to 1.02 Å (119 to 121° apart) and 1 C at 1.34 Å", "H1 and H4": "1 N at 1.01 Å, facing 1 O at 2.13 to 2.16 Å (N–H···O 157 to 166°)", "H2, H5, H6 and H7": "1 N at 1.01 Å, facing 1 Cl at 2.37 to 2.46 Å (N–H···Cl 150 to 162°)", "H3": "1 N at 1.02 Å, facing 1 O at 1.86 Å (N–H···O 170°)", "H8": "1 N at 1.01 Å, facing 1 N at 2.55 Å (N–H···N 139°)", "Cl": "4 H (2 at 2.37, 1 at 2.41 and 1 at 2.46 Å) (bonded to other atoms) and 1 Ca at 2.76 Å"}, "lowest_mixture_of_other_formulas": [{"formula": "C3H6N6", "space_group": "P2_1/c", "share_of_atoms": 0.357, "formation_energy_eV_per_atom": -0.23}, {"formula": "NH4Cl", "space_group": "P-43m", "share_of_atoms": 0.343, "formation_energy_eV_per_atom": -0.706, "structure_is_from": "the Materials Project"}, {"formula": "NH4CH2O2N", "space_group": "Ibam", "share_of_atoms": 0.157, "formation_energy_eV_per_atom": -0.731, "structure_is_from": "the Materials Project"}, {"formula": "CaCO3", "space_group": "Pnma", "share_of_atoms": 0.143, "formation_energy_eV_per_atom": -2.484, "structure_is_from": "the Materials Project"}], "energy_above_that_mixture_meV_per_atom": 11}, "notes_on_the_results": {"notes": ["DFT reaches this structure both by itself and after a learned potential has taken the relaxation's first steps. No distortion of lower symmetry was looked for, except any that an order of spins or orbitals brings, so the crystal may be unstable against one.", "Through its 4 O and 2 Cl, Ca shares corners with 4 C. Through its 1 O and 2 N, each C shares a corner with 1 Ca.", "The strongest bonds, judged by their lengths, form separate CaC₄O₄N₈H₁₆Cl₂ groups, and the shortest contact between those is O–H at 1.86 Å. Between atoms other than H it is O–N at 2.87 Å.", "The relaxed crystal is itself among the listed phases, one from the Materials Project, and the Materials Project or the COD lists a sample in its space group.", "No moments survive from a start with parallel spins.", "The band gap is indirect, from a point near k = (0.49, 0.28, 0) to Γ. The least direct gap lies at Γ. Here k is in the reciprocal axes of the conventional cell."]}, "run_times": {"relaxation_and_ground_state": ["The learned potential PET-MAD, first guess at the structure, which DFT may not use (70 atoms): 23 s on 4 vCPUs (Intel Xeon).", "r²SCAN+rVV10 single point, 2 runs (70 atoms, 20 k-points, spin-polarised): 17 s each on 16 vCPUs (AMD EPYC).", "r²SCAN+rVV10 relaxation, 4 runs (70 atoms): from 11 s (12 k-points, 5 steps) to 57 s (60 k-points, 2 steps) on 16 vCPUs, summing to 2.0 min.", "r²SCAN+rVV10 single point with band energies, 3 runs (70 atoms, 20 k-points): from 15 s (bands at 17 k-points) to 32 s (bands at 22 k-points) on 16 vCPUs, summing to 69 s.", "Together these used 61 vCPU-minutes."]}}